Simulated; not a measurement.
{"formula": "Cu3Mo2O9", "space_group": "Pnma", "property": "shifts of the vibrations at Γ with pressure", "method": {"name": "harmonic modes at Γ, from force constants by displacements in r²SCAN, in cells with 2% less and more volume, with the shape and atoms relaxed, in the same magnetic order", "program": "The DFT code, with our own scripts for the modes and their slopes", "known_error": "We haven't tested a magnet's slopes against measurement, but in 14 insulators without moments, half of 62 measured slopes, all under 10 cm⁻¹ per GPa, were met within 0.4."}, "notes": ["A Grüneisen parameter is −d ln ν/d ln V, and a slope is that times the frequency over the bulk modulus, both at zero pressure and 0 K.", "Under 50 cm⁻¹ neither a Grüneisen parameter nor a slope counts as a value, since a small error in the forces can change them much.", "In our tests, two codes' Grüneisen parameters differed by up to 0.15 for lines above 170 cm⁻¹, and mostly by up to 0.4 for those from 90 to 150, and none under 90 was compared. For a line near 90 cm⁻¹ that pressure softens fast, they were −5.9 and −4.4.", "Polar modes are taken at their transverse frequencies.", "The magnetic order lowers the symmetry, and so splits some lines. Their means are given.", "The remaining notes are on the crystal's structure and ground state.", "A real form can lie above another if it is made at high pressure or temperature. DFT can also misrank two forms, as r²SCAN puts rutile above anatase, and hcp Co above bcc.", "r²SCAN can choose the wrong magnetic order, or give one to a crystal that really has none."], "caution": "Some of these results are doubtful; see the notes after them.", "values": {"highest_mode_slope_cm-1_per_GPa": 2.0, "highest_mode_gruneisen_parameter": 0.09, "least_gruneisen_parameter_of_modes_from_50_cm-1": null, "modes": [{"frequency_cm-1": 20, "symmetry": "B2g", "allowed_in": "Raman", "gruneisen_parameter": null, "slope_cm-1_per_GPa": null, "kinetic_energy_and_motion": "O 75%, Mo 19%"}, {"frequency_cm-1": 35, "symmetry": "B1u", "allowed_in": "infrared", "gruneisen_parameter": null, "slope_cm-1_per_GPa": null, "kinetic_energy_and_motion": "O 51%, Cu 35%"}, {"frequency_cm-1": 39, "symmetry": "B1u", "allowed_in": "infrared", "gruneisen_parameter": null, "slope_cm-1_per_GPa": null, "kinetic_energy_and_motion": "O 42%, Mo 37%, Cu 21%"}, {"frequency_cm-1": 50, "symmetry": "Au", "allowed_in": "neither Raman nor infrared", "gruneisen_parameter": null, "slope_cm-1_per_GPa": null, "kinetic_energy_and_motion": "Cu 39%, Mo 35%, O 26%"}, {"frequency_cm-1": 56, "symmetry": "Ag", "allowed_in": "Raman", "gruneisen_parameter": -2.3, "slope_cm-1_per_GPa": -2.7, "kinetic_energy_and_motion": "Mo 43%, O 35%, Cu 21%"}, {"frequency_cm-1": 66, "symmetry": "B1g", "allowed_in": "Raman", "gruneisen_parameter": -0.3, "slope_cm-1_per_GPa": -0.4, "kinetic_energy_and_motion": "O 39%, Mo 34%, Cu 27%"}, {"frequency_cm-1": 67, "symmetry": "Ag", "allowed_in": "Raman", "gruneisen_parameter": 1.9, "slope_cm-1_per_GPa": 2.8, "kinetic_energy_and_motion": "Cu 55%, Mo 23%, O 22%"}, {"frequency_cm-1": 70, "symmetry": "B3g", "allowed_in": "Raman", "gruneisen_parameter": -4.5, "slope_cm-1_per_GPa": -6.8, "kinetic_energy_and_motion": "O 66%, Cu 20%"}, {"frequency_cm-1": 72, "symmetry": "B1u", "allowed_in": "infrared", "gruneisen_parameter": -1.6, "slope_cm-1_per_GPa": -2.5, "kinetic_energy_and_motion": "O 71%, Cu 17%"}, {"frequency_cm-1": 72, "symmetry": "B2g", "allowed_in": "Raman", "gruneisen_parameter": 0.7, "slope_cm-1_per_GPa": 1.0, "kinetic_energy_and_motion": "O 49%, Cu 29%, Mo 22%"}, {"frequency_cm-1": 73, "symmetry": "B3u", "allowed_in": "infrared", "gruneisen_parameter": 0.7, "slope_cm-1_per_GPa": 1.1, "kinetic_energy_and_motion": "Cu 55%, O 32%"}, {"frequency_cm-1": 74, "symmetry": "B3u", "allowed_in": "infrared", "gruneisen_parameter": 4.2, "slope_cm-1_per_GPa": 6.7, "kinetic_energy_and_motion": "Cu 39%, Mo 36%, O 24%"}, {"frequency_cm-1": 76, "symmetry": "B2g", "allowed_in": "Raman", "gruneisen_parameter": -1.4, "slope_cm-1_per_GPa": -2.3, "kinetic_energy_and_motion": "Mo 44%, O 42%"}, {"frequency_cm-1": 83, "symmetry": "Au", "allowed_in": "neither Raman nor infrared", "gruneisen_parameter": 0.6, "slope_cm-1_per_GPa": 1.1, "kinetic_energy_and_motion": "Mo 37%, Cu 36%, O 27%"}, {"frequency_cm-1": 89, "symmetry": "B3g", "allowed_in": "Raman", "gruneisen_parameter": 1.3, "slope_cm-1_per_GPa": 2.4, "kinetic_energy_and_motion": "Mo 44%, O 29%, Cu 27%"}, {"frequency_cm-1": 90, "symmetry": "B3u", "allowed_in": "infrared", "gruneisen_parameter": 1.6, "slope_cm-1_per_GPa": 3.0, "kinetic_energy_and_motion": "O 36%, Mo 35%, Cu 29%"}, {"frequency_cm-1": 90, "symmetry": "Ag", "allowed_in": "Raman", "gruneisen_parameter": -0.5, "slope_cm-1_per_GPa": -0.9, "kinetic_energy_and_motion": "O 56%, Mo 31%"}, {"frequency_cm-1": 90, "symmetry": "B2u", "allowed_in": "infrared", "gruneisen_parameter": -1.2, "slope_cm-1_per_GPa": -2.4, "kinetic_energy_and_motion": "O 61%, Cu 38%"}, {"frequency_cm-1": 94, "symmetry": "Ag", "allowed_in": "Raman", "gruneisen_parameter": 2.7, "slope_cm-1_per_GPa": 5.4, "kinetic_energy_and_motion": "Mo 47%, O 31%, Cu 21%"}, {"frequency_cm-1": 97, "symmetry": "B1g", "allowed_in": "Raman", "gruneisen_parameter": -4.4, "slope_cm-1_per_GPa": -9.1, "kinetic_energy_and_motion": "O 89%"}, {"frequency_cm-1": 97, "symmetry": "B1u", "allowed_in": "infrared", "gruneisen_parameter": 1.7, "slope_cm-1_per_GPa": 3.5, "kinetic_energy_and_motion": "Cu 68%, Mo 19%"}, {"frequency_cm-1": 103, "symmetry": "B3g", "allowed_in": "Raman", "gruneisen_parameter": -4.0, "slope_cm-1_per_GPa": -8.9, "kinetic_energy_and_motion": "O 60%, Mo 35%"}, {"frequency_cm-1": 105, "symmetry": "B2g", "allowed_in": "Raman", "gruneisen_parameter": 0.8, "slope_cm-1_per_GPa": 1.7, "kinetic_energy_and_motion": "Cu 65%, Mo 21%"}, {"frequency_cm-1": 107, "symmetry": "B2u", "allowed_in": "infrared", "gruneisen_parameter": 1.6, "slope_cm-1_per_GPa": 3.6, "kinetic_energy_and_motion": "Mo 37%, Cu 34%, O 29%"}, {"frequency_cm-1": 108, "symmetry": "B1g", "allowed_in": "Raman", "gruneisen_parameter": -0.3, "slope_cm-1_per_GPa": -0.6, "kinetic_energy_and_motion": "Mo 49%, O 31%, Cu 20%"}, {"frequency_cm-1": 110, "symmetry": "B3g", "allowed_in": "Raman", "gruneisen_parameter": -0.7, "slope_cm-1_per_GPa": -1.7, "kinetic_energy_and_motion": "O 91%"}, {"frequency_cm-1": 116, "symmetry": "Au", "allowed_in": "neither Raman nor infrared", "gruneisen_parameter": 0.9, "slope_cm-1_per_GPa": 2.3, "kinetic_energy_and_motion": "O 60%, Cu 33%"}, {"frequency_cm-1": 124, "symmetry": "Au", "allowed_in": "neither Raman nor infrared", "gruneisen_parameter": -0.6, "slope_cm-1_per_GPa": -1.6, "kinetic_energy_and_motion": "Cu 63%, O 29%"}, {"frequency_cm-1": 125, "symmetry": "B2g", "allowed_in": "Raman", "gruneisen_parameter": 1.2, "slope_cm-1_per_GPa": 3.3, "kinetic_energy_and_motion": "O 47%, Mo 34%, Cu 19%"}, {"frequency_cm-1": 125, "symmetry": "B3u", "allowed_in": "infrared", "gruneisen_parameter": 1.3, "slope_cm-1_per_GPa": 3.5, "kinetic_energy_and_motion": "Cu 47%, Mo 28%, O 25%"}, {"frequency_cm-1": 126, "symmetry": "B2u", "allowed_in": "infrared", "gruneisen_parameter": -0.3, "slope_cm-1_per_GPa": -0.9, "kinetic_energy_and_motion": "O 54%, Cu 35%"}, {"frequency_cm-1": 130, "symmetry": "B1g", "allowed_in": "Raman", "gruneisen_parameter": -0.3, "slope_cm-1_per_GPa": -0.8, "kinetic_energy_and_motion": "O 74%, Cu 22%"}, {"frequency_cm-1": 131, "symmetry": "Ag", "allowed_in": "Raman", "gruneisen_parameter": -0.2, "slope_cm-1_per_GPa": -0.6, "kinetic_energy_and_motion": "Cu 47%, O 43%"}, {"frequency_cm-1": 132, "symmetry": "B1u", "allowed_in": "infrared", "gruneisen_parameter": null, "slope_cm-1_per_GPa": null, "kinetic_energy_and_motion": "Cu 56%, Mo 25%, O 19%"}, {"frequency_cm-1": 134, "symmetry": "B2u", "allowed_in": "infrared", "gruneisen_parameter": null, "slope_cm-1_per_GPa": null, "kinetic_energy_and_motion": "Cu 59%, O 38%"}, {"frequency_cm-1": 134, "symmetry": "Au", "allowed_in": "neither Raman nor infrared", "gruneisen_parameter": 4.0, "slope_cm-1_per_GPa": 11.6, "kinetic_energy_and_motion": "O 57%, Cu 43%"}, {"frequency_cm-1": 136, "symmetry": "B2g", "allowed_in": "Raman", "gruneisen_parameter": 0.0, "slope_cm-1_per_GPa": 0.1, "kinetic_energy_and_motion": "Cu 42%, Mo 38%, O 20%"}, {"frequency_cm-1": 141, "symmetry": "B3u", "allowed_in": "infrared", "gruneisen_parameter": 1.8, "slope_cm-1_per_GPa": 5.4, "kinetic_energy_and_motion": "Cu 51%, Mo 33%, O 16%"}, {"frequency_cm-1": 144, "symmetry": "B2g", "allowed_in": "Raman", "gruneisen_parameter": -1.0, "slope_cm-1_per_GPa": -3.0, "kinetic_energy_and_motion": "O 47%, Mo 38%"}, {"frequency_cm-1": 146, "symmetry": "B1u", "allowed_in": "infrared", "gruneisen_parameter": 1.3, "slope_cm-1_per_GPa": 3.9, "kinetic_energy_and_motion": "Cu 56%, Mo 25%, O 20%"}, {"frequency_cm-1": 146, "symmetry": "Ag", "allowed_in": "Raman", "gruneisen_parameter": 0.1, "slope_cm-1_per_GPa": 0.4, "kinetic_energy_and_motion": "Mo 45%, Cu 29%, O 27%"}, {"frequency_cm-1": 147, "symmetry": "B3u", "allowed_in": "infrared", "gruneisen_parameter": 0.7, "slope_cm-1_per_GPa": 2.2, "kinetic_energy_and_motion": "O 50%, Cu 42%"}, {"frequency_cm-1": 152, "symmetry": "Au", "allowed_in": "neither Raman nor infrared", "gruneisen_parameter": -0.3, "slope_cm-1_per_GPa": -1.1, "kinetic_energy_and_motion": "O 67%, Cu 31%"}, {"frequency_cm-1": 155, "symmetry": "B2u", "allowed_in": "infrared", "gruneisen_parameter": -0.5, "slope_cm-1_per_GPa": -1.5, "kinetic_energy_and_motion": "O 66%, Cu 27%"}, {"frequency_cm-1": 164, "symmetry": "Au", "allowed_in": "neither Raman nor infrared", "gruneisen_parameter": -0.4, "slope_cm-1_per_GPa": -1.4, "kinetic_energy_and_motion": "O 48%, Cu 41%"}, {"frequency_cm-1": 166, "symmetry": "B1g", "allowed_in": "Raman", "gruneisen_parameter": -0.4, "slope_cm-1_per_GPa": -1.4, "kinetic_energy_and_motion": "O 90%"}, {"frequency_cm-1": 166, "symmetry": "B2u", "allowed_in": "infrared", "gruneisen_parameter": -0.2, "slope_cm-1_per_GPa": -0.6, "kinetic_energy_and_motion": "Cu 55%, O 41%"}, {"frequency_cm-1": 168, "symmetry": "B3u", "allowed_in": "infrared", "gruneisen_parameter": 1.0, "slope_cm-1_per_GPa": 3.6, "kinetic_energy_and_motion": "O 45%, Cu 42%"}, {"frequency_cm-1": 169, "symmetry": "B1u", "allowed_in": "infrared", "gruneisen_parameter": 0.6, "slope_cm-1_per_GPa": 2.3, "kinetic_energy_and_motion": "Mo 44%, O 36%, Cu 21%"}, {"frequency_cm-1": 170, "symmetry": "Ag", "allowed_in": "Raman", "gruneisen_parameter": 0.37, "slope_cm-1_per_GPa": 1.4, "kinetic_energy_and_motion": "O 43%, Cu 35%, Mo 22%"}, {"frequency_cm-1": 172, "symmetry": "B3g", "allowed_in": "Raman", "gruneisen_parameter": -0.88, "slope_cm-1_per_GPa": -3.2, "kinetic_energy_and_motion": "O 61%, Cu 37%"}, {"frequency_cm-1": 174, "symmetry": "B2g", "allowed_in": "Raman", "gruneisen_parameter": 0.74, "slope_cm-1_per_GPa": 2.7, "kinetic_energy_and_motion": "Cu 47%, O 32%, Mo 22%"}, {"frequency_cm-1": 177, "symmetry": "Ag", "allowed_in": "Raman", "gruneisen_parameter": 1.44, "slope_cm-1_per_GPa": 5.4, "kinetic_energy_and_motion": "O 75%, Cu 17%"}, {"frequency_cm-1": 188, "symmetry": "B1g", "allowed_in": "Raman", "gruneisen_parameter": -0.68, "slope_cm-1_per_GPa": -2.7, "kinetic_energy_and_motion": "O 64%, Cu 32%"}, {"frequency_cm-1": 188, "symmetry": "B3u", "allowed_in": "infrared", "gruneisen_parameter": 1.32, "slope_cm-1_per_GPa": 5.3, "kinetic_energy_and_motion": "O 48%, Cu 27%, Mo 26%"}, {"frequency_cm-1": 189, "symmetry": "B2u", "allowed_in": "infrared", "gruneisen_parameter": -0.42, "slope_cm-1_per_GPa": -1.7, "kinetic_energy_and_motion": "O 64%, Cu 32%"}, {"frequency_cm-1": 190, "symmetry": "B1u", "allowed_in": "infrared", "gruneisen_parameter": 0.72, "slope_cm-1_per_GPa": 2.9, "kinetic_energy_and_motion": "O 44%, Cu 41%"}, {"frequency_cm-1": 200, "symmetry": "B1u", "allowed_in": "infrared", "gruneisen_parameter": -0.39, "slope_cm-1_per_GPa": -1.6, "kinetic_energy_and_motion": "Cu 70%, O 20%"}, {"frequency_cm-1": 202, "symmetry": "Au", "allowed_in": "neither Raman nor infrared", "gruneisen_parameter": 0.28, "slope_cm-1_per_GPa": 1.2, "kinetic_energy_and_motion": "O 71%, Cu 28%"}, {"frequency_cm-1": 202, "symmetry": "B3u", "allowed_in": "infrared", "gruneisen_parameter": -0.32, "slope_cm-1_per_GPa": -1.4, "kinetic_energy_and_motion": "Cu 53%, O 36%"}, {"frequency_cm-1": 205, "symmetry": "B3g", "allowed_in": "Raman", "gruneisen_parameter": 0.37, "slope_cm-1_per_GPa": 1.6, "kinetic_energy_and_motion": "O 83%, Cu 16%"}, {"frequency_cm-1": 214, "symmetry": "B2g", "allowed_in": "Raman", "gruneisen_parameter": 0.59, "slope_cm-1_per_GPa": 2.7, "kinetic_energy_and_motion": "Cu 57%, O 38%"}, {"frequency_cm-1": 214, "symmetry": "B3u", "allowed_in": "infrared", "gruneisen_parameter": 0.89, "slope_cm-1_per_GPa": 4.1, "kinetic_energy_and_motion": "Cu 66%, O 25%"}, {"frequency_cm-1": 217, "symmetry": "B1u", "allowed_in": "infrared", "gruneisen_parameter": 0.26, "slope_cm-1_per_GPa": 1.2, "kinetic_energy_and_motion": "Cu 72%, O 16%"}, {"frequency_cm-1": 227, "symmetry": "Ag", "allowed_in": "Raman", "gruneisen_parameter": 0.68, "slope_cm-1_per_GPa": 3.3, "kinetic_energy_and_motion": "Cu 58%, O 25%, Mo 16%"}, {"frequency_cm-1": 240, "symmetry": "Au", "allowed_in": "neither Raman nor infrared", "gruneisen_parameter": -0.92, "slope_cm-1_per_GPa": -4.7, "kinetic_energy_and_motion": "Cu 69%, O 28%"}, {"frequency_cm-1": 241, "symmetry": "B2u", "allowed_in": "infrared", "gruneisen_parameter": -0.71, "slope_cm-1_per_GPa": -3.7, "kinetic_energy_and_motion": "Cu 71%, O 29%"}, {"frequency_cm-1": 244, "symmetry": "B1u", "allowed_in": "infrared", "gruneisen_parameter": 0.01, "slope_cm-1_per_GPa": 0.0, "kinetic_energy_and_motion": "Cu 59%, O 34%"}, {"frequency_cm-1": 255, "symmetry": "B3u", "allowed_in": "infrared", "gruneisen_parameter": 0.05, "slope_cm-1_per_GPa": 0.3, "kinetic_energy_and_motion": "Cu 66%, O 28%"}, {"frequency_cm-1": 257, "symmetry": "Ag", "allowed_in": "Raman", "gruneisen_parameter": 0.55, "slope_cm-1_per_GPa": 3.0, "kinetic_energy_and_motion": "Cu 60%, O 35%"}, {"frequency_cm-1": 261, "symmetry": "B2g", "allowed_in": "Raman", "gruneisen_parameter": 0.21, "slope_cm-1_per_GPa": 1.1, "kinetic_energy_and_motion": "Cu 52%, O 36%"}, {"frequency_cm-1": 267, "symmetry": "B3g", "allowed_in": "Raman", "gruneisen_parameter": -0.05, "slope_cm-1_per_GPa": -0.3, "kinetic_energy_and_motion": "O 83%"}, {"frequency_cm-1": 268, "symmetry": "B1g", "allowed_in": "Raman", "gruneisen_parameter": 0.04, "slope_cm-1_per_GPa": 0.2, "kinetic_energy_and_motion": "O 89%"}, {"frequency_cm-1": 276, "symmetry": "Au", "allowed_in": "neither Raman nor infrared", "gruneisen_parameter": 0.21, "slope_cm-1_per_GPa": 1.2, "kinetic_energy_and_motion": "O 83%, Mo 15%"}, {"frequency_cm-1": 278, "symmetry": "B2u", "allowed_in": "infrared", "gruneisen_parameter": 0.15, "slope_cm-1_per_GPa": 0.9, "kinetic_energy_and_motion": "O 85%"}, {"frequency_cm-1": 284, "symmetry": "B1g", "allowed_in": "Raman", "gruneisen_parameter": -0.45, "slope_cm-1_per_GPa": -2.7, "kinetic_energy_and_motion": "O 86%"}, {"frequency_cm-1": 286, "symmetry": "Au", "allowed_in": "neither Raman nor infrared", "gruneisen_parameter": -0.24, "slope_cm-1_per_GPa": -1.4, "kinetic_energy_and_motion": "O 93%"}, {"frequency_cm-1": 288, "symmetry": "Ag", "allowed_in": "Raman", "gruneisen_parameter": -0.09, "slope_cm-1_per_GPa": -0.5, "kinetic_energy_and_motion": "O 91%"}, {"frequency_cm-1": 290, "symmetry": "B2u", "allowed_in": "infrared", "gruneisen_parameter": 0.02, "slope_cm-1_per_GPa": 0.1, "kinetic_energy_and_motion": "O 84%"}, {"frequency_cm-1": 292, "symmetry": "B3u", "allowed_in": "infrared", "gruneisen_parameter": 0.22, "slope_cm-1_per_GPa": 1.4, "kinetic_energy_and_motion": "O 89%"}, {"frequency_cm-1": 293, "symmetry": "B3g", "allowed_in": "Raman", "gruneisen_parameter": -0.21, "slope_cm-1_per_GPa": -1.3, "kinetic_energy_and_motion": "O 62%, Cu 20%, Mo 17%"}, {"frequency_cm-1": 300, "symmetry": "Ag", "allowed_in": "Raman", "gruneisen_parameter": 0.58, "slope_cm-1_per_GPa": 3.7, "kinetic_energy_and_motion": "O 87%"}, {"frequency_cm-1": 301, "symmetry": "B2u", "allowed_in": "infrared", "gruneisen_parameter": 0.2, "slope_cm-1_per_GPa": 1.3, "kinetic_energy_and_motion": "Cu 42%, O 39%, Mo 19%"}, {"frequency_cm-1": 302, "symmetry": "B2g", "allowed_in": "Raman", "gruneisen_parameter": -0.47, "slope_cm-1_per_GPa": -3.0, "kinetic_energy_and_motion": "O 78%, Mo 15%"}, {"frequency_cm-1": 302, "symmetry": "Au", "allowed_in": "neither Raman nor infrared", "gruneisen_parameter": 0.14, "slope_cm-1_per_GPa": 0.9, "kinetic_energy_and_motion": "Cu 38%, O 37%, Mo 25%"}, {"frequency_cm-1": 303, "symmetry": "B3u", "allowed_in": "infrared", "gruneisen_parameter": 0.01, "slope_cm-1_per_GPa": 0.1, "kinetic_energy_and_motion": "O 84%"}, {"frequency_cm-1": 304, "symmetry": "B1g", "allowed_in": "Raman", "gruneisen_parameter": -0.19, "slope_cm-1_per_GPa": -1.2, "kinetic_energy_and_motion": "Cu 47%, O 43%"}, {"frequency_cm-1": 308, "symmetry": "B3g", "allowed_in": "Raman", "gruneisen_parameter": 0.09, "slope_cm-1_per_GPa": 0.6, "kinetic_energy_and_motion": "O 52%, Cu 32%, Mo 16%"}, {"frequency_cm-1": 311, "symmetry": "B1u", "allowed_in": "infrared", "gruneisen_parameter": 0.0, "slope_cm-1_per_GPa": 0.0, "kinetic_energy_and_motion": "O 84%"}, {"frequency_cm-1": 312, "symmetry": "B3g", "allowed_in": "Raman", "gruneisen_parameter": 0.41, "slope_cm-1_per_GPa": 2.8, "kinetic_energy_and_motion": "O 67%, Cu 27%"}, {"frequency_cm-1": 314, "symmetry": "B1g", "allowed_in": "Raman", "gruneisen_parameter": -0.03, "slope_cm-1_per_GPa": -0.2, "kinetic_energy_and_motion": "O 51%, Cu 30%, Mo 19%"}, {"frequency_cm-1": 314, "symmetry": "B1u", "allowed_in": "infrared", "gruneisen_parameter": 0.53, "slope_cm-1_per_GPa": 3.6, "kinetic_energy_and_motion": "O 48%, Cu 36%, Mo 16%"}, {"frequency_cm-1": 315, "symmetry": "Au", "allowed_in": "neither Raman nor infrared", "gruneisen_parameter": 0.14, "slope_cm-1_per_GPa": 0.9, "kinetic_energy_and_motion": "O 46%, Cu 39%, Mo 15%"}, {"frequency_cm-1": 317, "symmetry": "Ag", "allowed_in": "Raman", "gruneisen_parameter": -0.58, "slope_cm-1_per_GPa": -3.9, "kinetic_energy_and_motion": "O 79%, Mo 15%"}, {"frequency_cm-1": 319, "symmetry": "B2g", "allowed_in": "Raman", "gruneisen_parameter": 1.06, "slope_cm-1_per_GPa": 7.2, "kinetic_energy_and_motion": "O 77%, Cu 17%"}, {"frequency_cm-1": 321, "symmetry": "B2g", "allowed_in": "Raman", "gruneisen_parameter": 0.36, "slope_cm-1_per_GPa": 2.5, "kinetic_energy_and_motion": "O 83%"}, {"frequency_cm-1": 323, "symmetry": "B3u", "allowed_in": "infrared", "gruneisen_parameter": 0.55, "slope_cm-1_per_GPa": 3.8, "kinetic_energy_and_motion": "O 62%, Cu 28%"}, {"frequency_cm-1": 324, "symmetry": "B1u", "allowed_in": "infrared", "gruneisen_parameter": 0.37, "slope_cm-1_per_GPa": 2.6, "kinetic_energy_and_motion": "O 86%"}, {"frequency_cm-1": 327, "symmetry": "B2u", "allowed_in": "infrared", "gruneisen_parameter": 0.28, "slope_cm-1_per_GPa": 1.9, "kinetic_energy_and_motion": "O 57%, Cu 31%"}, {"frequency_cm-1": 328, "symmetry": "B3g", "allowed_in": "Raman", "gruneisen_parameter": -0.37, "slope_cm-1_per_GPa": -2.6, "kinetic_energy_and_motion": "O 94%"}, {"frequency_cm-1": 331, "symmetry": "B3u", "allowed_in": "infrared", "gruneisen_parameter": 0.27, "slope_cm-1_per_GPa": 1.9, "kinetic_energy_and_motion": "O 74%, Mo 18%"}, {"frequency_cm-1": 331, "symmetry": "B1g", "allowed_in": "Raman", "gruneisen_parameter": 0.28, "slope_cm-1_per_GPa": 2.0, "kinetic_energy_and_motion": "O 90%"}, {"frequency_cm-1": 339, "symmetry": "Ag", "allowed_in": "Raman", "gruneisen_parameter": 0.15, "slope_cm-1_per_GPa": 1.1, "kinetic_energy_and_motion": "O 79%, Mo 18%"}, {"frequency_cm-1": 342, "symmetry": "B1u", "allowed_in": "infrared", "gruneisen_parameter": 0.82, "slope_cm-1_per_GPa": 6.0, "kinetic_energy_and_motion": "O 68%, Cu 21%"}, {"frequency_cm-1": 346, "symmetry": "B2u", "allowed_in": "infrared", "gruneisen_parameter": 0.5, "slope_cm-1_per_GPa": 3.7, "kinetic_energy_and_motion": "O 89%"}, {"frequency_cm-1": 347, "symmetry": "B2g", "allowed_in": "Raman", "gruneisen_parameter": -0.41, "slope_cm-1_per_GPa": -3.1, "kinetic_energy_and_motion": "O 95%"}, {"frequency_cm-1": 350, "symmetry": "Au", "allowed_in": "neither Raman nor infrared", "gruneisen_parameter": 0.4, "slope_cm-1_per_GPa": 3.0, "kinetic_energy_and_motion": "O 88%"}, {"frequency_cm-1": 350, "symmetry": "B3u", "allowed_in": "infrared", "gruneisen_parameter": 0.69, "slope_cm-1_per_GPa": 5.1, "kinetic_energy_and_motion": "Cu 57%, O 32%"}, {"frequency_cm-1": 353, "symmetry": "B1u", "allowed_in": "infrared", "gruneisen_parameter": 0.33, "slope_cm-1_per_GPa": 2.5, "kinetic_energy_and_motion": "O 66%, Cu 21%"}, {"frequency_cm-1": 358, "symmetry": "B2g", "allowed_in": "Raman", "gruneisen_parameter": 0.4, "slope_cm-1_per_GPa": 3.1, "kinetic_energy_and_motion": "O 79%, Mo 18%"}, {"frequency_cm-1": 360, "symmetry": "Ag", "allowed_in": "Raman", "gruneisen_parameter": 0.18, "slope_cm-1_per_GPa": 1.4, "kinetic_energy_and_motion": "O 79%"}, {"frequency_cm-1": 363, "symmetry": "B3g", "allowed_in": "Raman", "gruneisen_parameter": 0.06, "slope_cm-1_per_GPa": 0.5, "kinetic_energy_and_motion": "O 92%"}, {"frequency_cm-1": 369, "symmetry": "B3u", "allowed_in": "infrared", "gruneisen_parameter": 0.07, "slope_cm-1_per_GPa": 0.5, "kinetic_energy_and_motion": "O 91%"}, {"frequency_cm-1": 371, "symmetry": "Ag", "allowed_in": "Raman", "gruneisen_parameter": 0.1, "slope_cm-1_per_GPa": 0.8, "kinetic_energy_and_motion": "O 92%"}, {"frequency_cm-1": 371, "symmetry": "B1g", "allowed_in": "Raman", "gruneisen_parameter": 0.15, "slope_cm-1_per_GPa": 1.2, "kinetic_energy_and_motion": "O 95%"}, {"frequency_cm-1": 372, "symmetry": "B1u", "allowed_in": "infrared", "gruneisen_parameter": 0.27, "slope_cm-1_per_GPa": 2.1, "kinetic_energy_and_motion": "O 74%, Cu 16%"}, {"frequency_cm-1": 378, "symmetry": "B2u", "allowed_in": "infrared", "gruneisen_parameter": null, "slope_cm-1_per_GPa": null, "kinetic_energy_and_motion": "O 93%"}, {"frequency_cm-1": 380, "symmetry": "Au", "allowed_in": "neither Raman nor infrared", "gruneisen_parameter": null, "slope_cm-1_per_GPa": null, "kinetic_energy_and_motion": "O 93%"}, {"frequency_cm-1": 384, "symmetry": "B2g", "allowed_in": "Raman", "gruneisen_parameter": 0.1, "slope_cm-1_per_GPa": 0.9, "kinetic_energy_and_motion": "O 89%"}, {"frequency_cm-1": 402, "symmetry": "B1u", "allowed_in": "infrared", "gruneisen_parameter": -0.49, "slope_cm-1_per_GPa": -4.2, "kinetic_energy_and_motion": "O 89%"}, {"frequency_cm-1": 409, "symmetry": "B3u", "allowed_in": "infrared", "gruneisen_parameter": -0.35, "slope_cm-1_per_GPa": -3.0, "kinetic_energy_and_motion": "O 89%"}, {"frequency_cm-1": 462, "symmetry": "Ag", "allowed_in": "Raman", "gruneisen_parameter": 0.31, "slope_cm-1_per_GPa": 3.0, "kinetic_energy_and_motion": "O 88%"}, {"frequency_cm-1": 466, "symmetry": "B2g", "allowed_in": "Raman", "gruneisen_parameter": 0.32, "slope_cm-1_per_GPa": 3.1, "kinetic_energy_and_motion": "O 88%"}, {"frequency_cm-1": 495, "symmetry": "Ag", "allowed_in": "Raman", "gruneisen_parameter": 0.46, "slope_cm-1_per_GPa": 4.8, "kinetic_energy_and_motion": "O 86%"}, {"frequency_cm-1": 495, "symmetry": "B2g", "allowed_in": "Raman", "gruneisen_parameter": 0.45, "slope_cm-1_per_GPa": 4.8, "kinetic_energy_and_motion": "O 86%"}, {"frequency_cm-1": 501, "symmetry": "B1u", "allowed_in": "infrared", "gruneisen_parameter": 0.44, "slope_cm-1_per_GPa": 4.8, "kinetic_energy_and_motion": "O 86%"}, {"frequency_cm-1": 517, "symmetry": "B3u", "allowed_in": "infrared", "gruneisen_parameter": null, "slope_cm-1_per_GPa": null, "kinetic_energy_and_motion": "O 82%, Cu 17%"}, {"frequency_cm-1": 519, "symmetry": "B1u", "allowed_in": "infrared", "gruneisen_parameter": 0.64, "slope_cm-1_per_GPa": 7.1, "kinetic_energy_and_motion": "O 78%, Cu 21%"}, {"frequency_cm-1": 519, "symmetry": "B3u", "allowed_in": "infrared", "gruneisen_parameter": 0.91, "slope_cm-1_per_GPa": 10.1, "kinetic_energy_and_motion": "O 81%, Cu 18%"}, {"frequency_cm-1": 631, "symmetry": "B3g", "allowed_in": "Raman", "gruneisen_parameter": 1.48, "slope_cm-1_per_GPa": 19.9, "kinetic_energy_and_motion": "O 95%"}, {"frequency_cm-1": 631, "symmetry": "B1g", "allowed_in": "Raman", "gruneisen_parameter": 1.48, "slope_cm-1_per_GPa": 19.9, "kinetic_energy_and_motion": "O 95%"}, {"frequency_cm-1": 693, "symmetry": "Au", "allowed_in": "neither Raman nor infrared", "gruneisen_parameter": 1.25, "slope_cm-1_per_GPa": 18.5, "kinetic_energy_and_motion": "O 81%"}, {"frequency_cm-1": 693, "symmetry": "B2u", "allowed_in": "infrared", "gruneisen_parameter": 1.26, "slope_cm-1_per_GPa": 18.6, "kinetic_energy_and_motion": "O 81%"}, {"frequency_cm-1": 727, "symmetry": "B3g", "allowed_in": "Raman", "gruneisen_parameter": 0.04, "slope_cm-1_per_GPa": 0.6, "kinetic_energy_and_motion": "O 81%, Mo 19%; stretches Mo–O"}, {"frequency_cm-1": 727, "symmetry": "B1g", "allowed_in": "Raman", "gruneisen_parameter": 0.04, "slope_cm-1_per_GPa": 0.7, "kinetic_energy_and_motion": "O 81%, Mo 19%; stretches Mo–O"}, {"frequency_cm-1": 746, "symmetry": "Au", "allowed_in": "neither Raman nor infrared", "gruneisen_parameter": 0.49, "slope_cm-1_per_GPa": 7.8, "kinetic_energy_and_motion": "O 82%, Mo 16%; stretches Mo–O"}, {"frequency_cm-1": 747, "symmetry": "B2u", "allowed_in": "infrared", "gruneisen_parameter": 0.5, "slope_cm-1_per_GPa": 8.0, "kinetic_energy_and_motion": "O 82%, Mo 16%; stretches Mo–O"}, {"frequency_cm-1": 783, "symmetry": "B2g", "allowed_in": "Raman", "gruneisen_parameter": 0.1, "slope_cm-1_per_GPa": 1.6, "kinetic_energy_and_motion": "O 84%, Mo 16%; stretches Mo–O"}, {"frequency_cm-1": 788, "symmetry": "B1u", "allowed_in": "infrared", "gruneisen_parameter": 0.23, "slope_cm-1_per_GPa": 3.9, "kinetic_energy_and_motion": "O 84%, Mo 16%; stretches Mo–O"}, {"frequency_cm-1": 791, "symmetry": "Ag", "allowed_in": "Raman", "gruneisen_parameter": 0.14, "slope_cm-1_per_GPa": 2.3, "kinetic_energy_and_motion": "O 84%, Mo 15%; stretches Mo–O"}, {"frequency_cm-1": 792, "symmetry": "B3u", "allowed_in": "infrared", "gruneisen_parameter": 0.17, "slope_cm-1_per_GPa": 2.9, "kinetic_energy_and_motion": "O 84%, Mo 16%; stretches Mo–O"}, {"frequency_cm-1": 805, "symmetry": "B2u", "allowed_in": "infrared", "gruneisen_parameter": 0.35, "slope_cm-1_per_GPa": 6.1, "kinetic_energy_and_motion": "O 82%, Mo 17%; stretches Mo–O"}, {"frequency_cm-1": 805, "symmetry": "Au", "allowed_in": "neither Raman nor infrared", "gruneisen_parameter": 0.36, "slope_cm-1_per_GPa": 6.2, "kinetic_energy_and_motion": "O 82%, Mo 17%; stretches Mo–O"}, {"frequency_cm-1": 812, "symmetry": "B3g", "allowed_in": "Raman", "gruneisen_parameter": 0.34, "slope_cm-1_per_GPa": 5.9, "kinetic_energy_and_motion": "O 83%, Mo 17%; stretches Mo–O"}, {"frequency_cm-1": 813, "symmetry": "B1g", "allowed_in": "Raman", "gruneisen_parameter": 0.35, "slope_cm-1_per_GPa": 6.0, "kinetic_energy_and_motion": "O 82%, Mo 18%; stretches Mo–O"}, {"frequency_cm-1": 830, "symmetry": "B2g", "allowed_in": "Raman", "gruneisen_parameter": 0.08, "slope_cm-1_per_GPa": 1.4, "kinetic_energy_and_motion": "O 83%, Mo 17%; stretches Mo–O"}, {"frequency_cm-1": 835, "symmetry": "Ag", "allowed_in": "Raman", "gruneisen_parameter": 0.06, "slope_cm-1_per_GPa": 1.1, "kinetic_energy_and_motion": "O 85%; stretches Mo–O"}, {"frequency_cm-1": 836, "symmetry": "B1u", "allowed_in": "infrared", "gruneisen_parameter": 0.21, "slope_cm-1_per_GPa": 3.8, "kinetic_energy_and_motion": "O 85%, Mo 15%; stretches Mo–O"}, {"frequency_cm-1": 857, "symmetry": "B3u", "allowed_in": "infrared", "gruneisen_parameter": 0.19, "slope_cm-1_per_GPa": 3.5, "kinetic_energy_and_motion": "O 89%; stretches Mo–O"}, {"frequency_cm-1": 866, "symmetry": "Ag", "allowed_in": "Raman", "gruneisen_parameter": 0.04, "slope_cm-1_per_GPa": 0.8, "kinetic_energy_and_motion": "O 85%, Mo 15%; stretches Mo–O"}, {"frequency_cm-1": 878, "symmetry": "B3u", "allowed_in": "infrared", "gruneisen_parameter": 0.04, "slope_cm-1_per_GPa": 0.8, "kinetic_energy_and_motion": "O 84%, Mo 15%; stretches Mo–O"}, {"frequency_cm-1": 888, "symmetry": "B1u", "allowed_in": "infrared", "gruneisen_parameter": 0.1, "slope_cm-1_per_GPa": 1.8, "kinetic_energy_and_motion": "O 89%; stretches Mo–O"}, {"frequency_cm-1": 890, "symmetry": "B3u", "allowed_in": "infrared", "gruneisen_parameter": 0.29, "slope_cm-1_per_GPa": 5.5, "kinetic_energy_and_motion": "O 82%, Mo 18%; stretches Mo–O"}, {"frequency_cm-1": 891, "symmetry": "B2g", "allowed_in": "Raman", "gruneisen_parameter": 0.08, "slope_cm-1_per_GPa": 1.6, "kinetic_energy_and_motion": "O 88%; stretches Mo–O"}, {"frequency_cm-1": 896, "symmetry": "Ag", "allowed_in": "Raman", "gruneisen_parameter": 0.24, "slope_cm-1_per_GPa": 4.5, "kinetic_energy_and_motion": "O 82%, Mo 17%; stretches Mo–O"}, {"frequency_cm-1": 926, "symmetry": "B1u", "allowed_in": "infrared", "gruneisen_parameter": 0.23, "slope_cm-1_per_GPa": 4.6, "kinetic_energy_and_motion": "O 83%, Mo 16%; stretches Mo–O"}, {"frequency_cm-1": 929, "symmetry": "B2g", "allowed_in": "Raman", "gruneisen_parameter": 0.13, "slope_cm-1_per_GPa": 2.5, "kinetic_energy_and_motion": "O 89%; stretches Mo–O"}, {"frequency_cm-1": 948, "symmetry": "Ag", "allowed_in": "Raman", "gruneisen_parameter": -0.11, "slope_cm-1_per_GPa": -2.3, "kinetic_energy_and_motion": "O 91%; stretches Mo–O"}, {"frequency_cm-1": 949, "symmetry": "B3u", "allowed_in": "infrared", "gruneisen_parameter": -0.08, "slope_cm-1_per_GPa": -1.6, "kinetic_energy_and_motion": "O 92%; stretches Mo–O"}, {"frequency_cm-1": 950, "symmetry": "B2g", "allowed_in": "Raman", "gruneisen_parameter": 0.1, "slope_cm-1_per_GPa": 2.0, "kinetic_energy_and_motion": "O 95%; stretches Mo–O"}, {"frequency_cm-1": 950, "symmetry": "B1u", "allowed_in": "infrared", "gruneisen_parameter": -0.08, "slope_cm-1_per_GPa": -1.5, "kinetic_energy_and_motion": "O 90%; stretches Mo–O"}, {"frequency_cm-1": 955, "symmetry": "B1u", "allowed_in": "infrared", "gruneisen_parameter": 0.2, "slope_cm-1_per_GPa": 4.0, "kinetic_energy_and_motion": "O 96%; stretches Mo–O"}, {"frequency_cm-1": 961, "symmetry": "Ag", "allowed_in": "Raman", "gruneisen_parameter": 0.23, "slope_cm-1_per_GPa": 4.8, "kinetic_energy_and_motion": "O 96%; stretches Mo–O"}, {"frequency_cm-1": 964, "symmetry": "B3u", "allowed_in": "infrared", "gruneisen_parameter": 0.21, "slope_cm-1_per_GPa": 4.3, "kinetic_energy_and_motion": "O 94%; stretches Mo–O"}, {"frequency_cm-1": 996, "symmetry": "B2g", "allowed_in": "Raman", "gruneisen_parameter": 0.09, "slope_cm-1_per_GPa": 2.0, "kinetic_energy_and_motion": "O 86%; stretches Mo–O"}], "bulk_modulus_GPa": 47, "percent_change_of_axes_for_1_percent_of_volume": {"a": 0.58, "b": 0.0, "c": 0.42}}, "structure": {"cell": {"a": 7.777, "b": 6.835, "c": 14.597}, "sites": [["Cu", "4a", 0, 0, 0], ["Cu", "4c", 0.1561, 0.25, 0.1344], ["Cu", "4c", 0.3023, 0.25, 0.9327], ["Mo", "4c", 0.138, 0.25, 0.3813], ["Mo", "4c", 0.2493, 0.25, 0.6582], ["O", "4c", 0.0435, 0.25, 0.6069], ["O", "4c", 0.0932, 0.25, 0.0066], ["O", "4c", 0.1761, 0.25, 0.2624], ["O", "4c", 0.2232, 0.25, 0.7748], ["O", "4c", 0.4185, 0.25, 0.0976], ["O", "8d", 0.1279, 0.5373, 0.1231], ["O", "8d", 0.2312, 0.0358, 0.4309]], "relaxed_in": "r²SCAN", "starting_structure": "a measured one from the Crystallography Open Database"}, "ground_state": {"method": "r²SCAN", "program": "dft", "energy_above_hull_meV_per_atom": 10, "magnetic_order": "antiferromagnetic"}, "notes_on_the_results": {"notes": ["The lines at 20, 35, 39, 132, 134, 378, 380 and 517 cm⁻¹ move too unevenly on the two sides to have a single slope. Squeezing and stretching give Grüneisen parameters of 27.29 and −14.40 at 20 cm⁻¹; 16.49 and 5.61 at 35 cm⁻¹; 4.29 and −0.97 at 39 cm⁻¹; 3.21 and 1.71 at 132 cm⁻¹; 4.41 and 2.63 at 134 cm⁻¹; −1.11 and −0.61 at 378 cm⁻¹; −0.84 and −0.42 at 380 cm⁻¹; −0.01 and 0.30 at 517 cm⁻¹. Any other figure for such a line is the mean of the two sides', and counts as no value.", "In its harmonic spectrum, by frozen waves, a mode at Γ or on the zone's boundary is too soft, beside the calculation's noise, to be sure of its frequency or that it's real.", "The remaining notes are on the crystal's structure and ground state.", "Another structure of this formula, one from the Materials Project in space group P-1, lies 7 meV per atom below the crystal.", "In its magnetic order, a distortion shifts atoms by up to 0.01 Å, which is averaged out in the structure that is given.", "Without a U, the gap in r²SCAN of a compound with moments on an open d shell can be several times too narrow."]}, "run_times": {"this_property": ["r²SCAN relaxation in a fixed cell, 8 runs (56 atoms, 60 k-points, spin-polarised): from 4.1 min (4 steps) to 9.7 min (6 steps) on 16 vCPUs, summing to 49 min.", "r²SCAN finite-difference Γ-point phonons with their ground state, 3 runs (56 atoms, 36 k-points, spin-polarised): 2.2 to 3.4 h each on 16 vCPUs, summing to 8.9 h.", "Together these used 156 vCPU-hours."]}}